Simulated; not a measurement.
{"subject": "Segregation of Na to the coincidence interface of Mo(001) with TiN(001)", "series": ["Guests at the coincidence interface of Mo(001) with TiN(001), in which the guest changes", "Na at the interfaces of Mo (bcc), in which the other material or the faces that meet changes"], "method": "Plane-wave PAW r²SCAN, at a cutoff of 510 eV, with no spin–orbit coupling, zero-point energy or entropy. The periodic cell has 146 sites and one guest for every 0.79 nm² of the interface, 8.9 Å from its images. Its size is fixed, and its second interface, whose atoms are held, is 15.0 Å away across the Mo. The learned potential PET-MAD proposed forms at the interface from 28 starts. r²SCAN relaxed 6 of those forms, mostly the likeliest to be lowest. The perfect crystal, in a cell of 128 sites, was searched likewise. The starts had the guest both on sites and in holes, and an atom that it replaces goes to the perfect crystal. The interface has more symmetry than the whole cell, so some of the forms that were relaxed may be near copies. Only the lowest of any that match is listed. A guest beside a vacancy wasn't tried, and a large one may lie lower there. Nor was it tried on the sites of the TiN or inside that, where it may lie lower. Relaxations ran to 0.015 eV/Å, looser than the program's default, on 5 k-points with a Gaussian smearing of 0.25 eV. Each energy is a single point on 33 k-points, at a smearing of 0.15 eV, with a search for lower electronic states, extrapolated to no smearing. In those the program solves a few k-points and interpolates to the rest, which isn't its default, and the search's trials take a coarser mesh. The other cells' meshes are about as dense. The other methods are such single points on r²SCAN's lowest structures, scaled to their own volume of Mo: PBEsol (480 eV, lengths × 0.9932) and RPBE (480 eV, lengths × 1.008). Neighbours are an element's atoms up to 1.25 times as far as its nearest. A segregation energy is a form's energy less that of the guest's lowest form in the perfect crystal, so a negative one means that the interface binds it. Whether the guest would dissolve or precipitate isn't tested.", "known_errors": "In our tests on 6 cases at interfaces, twice the area moved the lowest segregation energy by 0.04 eV on average (8% of the mean size, and at most 0.11 eV), and the change in the work of separation by 0.07 eV on average (8% of the mean size, and at most 0.18 eV). Harder searches on other potentials found a form over 0.05 eV lower, in the bulk or at the interface, in none of 20 random cases, and on the faces in 4 of 20. None of those tests had a compound wire or SiO2. ", "lab_check": "Too few measurements could be compared to pass or fail our segregation energies at interfaces. Against the only one, a loosely measured enthalpy at Al's interface with Al₂O₃, r²SCAN bound the guest too weakly, by 57% of the measured size.", "clean_interface": {"method": "r²SCAN", "surface_cells_of_wire_and_partner": [8, 9], "angle_between_their_shortest_lattice_vectors_deg": 45.0, "wire_strain_percent": 0, "partner_principal_strains_percent": [-0.7, -0.7], "wire_thickness_A": 15.0, "partner_thickness_A": 8.7, "wire_atoms_in_a_full_layer": 8, "wire_atoms_added_at_the_interface": 2, "wires_outer_layers": [{"atoms": 10, "spacing_from_the_partners_first_layer_A": 2.23}], "pairs_across_the_interface": {"Mo-N": {"shortest_A": 2.03, "within_2.7_A": {"pairs_per_nm2": 11.3, "mean_A": 2.19}}, "Mo-Ti": {"shortest_A": 2.56, "within_3.77_A": {"pairs_per_nm2": 46.6, "mean_A": 3.04}}}, "work_of_separation_J_m2": 2.38, "parted_face": "The faces keep the interface's own arrangement or number of atoms, so they aren't both perfect.", "work_of_adhesion_against_a_perfect_face_J_m2": 2.26, "work_of_parting_one_layer_within_the_wire_J_m2": 4.89, "found_by": "learned potentials' searches over translations and the number of the wire's atoms, with the lowest forms relaxed in r²SCAN. The orientation and termination were chosen, and the interface was kept sharp."}, "in_the_perfect_crystal": [{"form": "in place of Mo", "r²SCAN": {"site_without_the_guest": {"neighbours": "14 Mo at a mean 2.91 Å", "Voronoi_volume_A3": 15.6}, "guest_to_neighbours_A": {"Mo": [2.78, 2.78, 2.78, 2.78, 2.78, 2.78, 2.78, 2.78, 3.14, 3.14, 3.14, 3.14, 3.14, 3.14]}, "guest_Voronoi_volume_A3": 16.3, "largest_move_of_the_host_A": 0.06, "guest_Bader_charge_e": 0.71, "guest_Hirshfeld_moment_muB": 0.0}, "PBEsol": {"guest_Hirshfeld_moment_muB": 0.0}, "RPBE": {"guest_Hirshfeld_moment_muB": 0.0}}], "at_the_interface": [{"form": "in place of Mo, 1.2 Å from the plane", "r²SCAN": {"site_without_the_guest": {"neighbours": "1 Ti at a mean 2.56 Å, 9 Mo at a mean 2.73 Å and 4 N at a mean 3.54 Å", "Voronoi_volume_A3": 15.3}, "guest_off_that_site_A": 0.61, "guest_to_neighbours_A": {"Ti": [2.53], "Mo": [2.88, 2.89, 2.89, 2.89, 2.97, 2.97, 2.97, 2.97, 3.27], "N": [3.01, 3.01, 3.02, 3.02]}, "guest_Voronoi_volume_A3": 17.8, "largest_move_of_the_host_A": 0.58, "guest_Bader_charge_e": 0.72, "guest_Hirshfeld_moment_muB": 0.0, "segregation_energy_eV": -1.82}, "PBEsol": {"guest_Hirshfeld_moment_muB": 0.0}, "RPBE": {"guest_Hirshfeld_moment_muB": 0.0}}, {"form": "in place of Mo, 1.3 Å from the plane (the roomiest site)", "r²SCAN": {"site_without_the_guest": {"neighbours": "1 N at a mean 2.35 Å, 9 Mo at a mean 3.00 Å and 4 Ti at a mean 3.19 Å", "Voronoi_volume_A3": 17.7}, "guest_to_neighbours_A": {"N": [2.3], "Mo": [2.95, 2.95, 2.95, 2.96, 3.2, 3.2, 3.2, 3.21, 3.45, 3.45, 3.46, 3.46, 3.51], "Ti": [3.09, 3.09, 3.09, 3.09]}, "guest_Voronoi_volume_A3": 18.8, "largest_move_of_the_host_A": 0.12, "guest_Bader_charge_e": 0.76, "guest_Hirshfeld_moment_muB": 0.0, "segregation_energy_eV": -1.66}}, {"form": "in place of Mo, 1.2 Å from the plane", "r²SCAN": {"site_without_the_guest": {"neighbours": "1 N at a mean 2.30 Å, 7 Mo at a mean 2.82 Å and 4 Ti at a mean 3.15 Å", "Voronoi_volume_A3": 16.3}, "guest_to_neighbours_A": {"N": [2.35], "Mo": [2.79, 2.79, 2.84, 2.85, 2.91, 3.25, 3.25, 3.46], "Ti": [2.79, 3.14, 3.15, 3.41]}, "guest_Voronoi_volume_A3": 18.2, "largest_move_of_the_host_A": 0.26, "guest_Bader_charge_e": 0.74, "guest_Hirshfeld_moment_muB": 0.0, "segregation_energy_eV": -1.43}}, {"form": "in place of Mo, 0.8 Å from the plane (the tightest site)", "r²SCAN": {"site_without_the_guest": {"neighbours": "1 N at a mean 2.03 Å and 4 Mo at a mean 2.58 Å", "Voronoi_volume_A3": 15.1}, "guest_to_neighbours_A": {"N": [2.22], "Mo": [2.53, 2.74, 2.95, 2.96], "Ti": [2.92, 2.93, 3.09, 3.09]}, "guest_Voronoi_volume_A3": 17.8, "largest_move_of_the_host_A": 0.43, "guest_Bader_charge_e": 0.72, "guest_Hirshfeld_moment_muB": 0.0, "segregation_energy_eV": -0.72}}], "lowest_form": {"segregation_energy_eV": {"r²SCAN": -1.82, "PBEsol": -1.67, "RPBE": -1.72}, "agreement": "The methods agree on the sign. In r²SCAN, PBEsol and RPBE the interface binds the guest. They span 0.15 eV, or 8% of the largest."}, "cohesion": {"method": "The cell is parted between its two materials by 13 Å of vacuum, with a dipole correction, and relaxed. The change in the work of separation is the guest's energy on the faces less that in its lowest form at the interface (Rice and Wang's measure), so a positive one strengthens it and a negative one embrittles it. This is ideal brittle parting, with no plasticity, and it matters only as far as the guest gathers there. r²SCAN relaxed 4 of the potential's forms on the faces. Some places that would also draw an added Mo atom out of the perfect crystal aren't counted for an added guest. The two materials stay joined at the cell's second interface.", "lab_check": "This sort missed its lab check, of the sign of a guest's effect on adhesion. With the guest in the lowest form that counted on either face, r²SCAN (in some cases r²SCAN+rVV10) had the right sign in 12 of 13 cases where it lowers a measured adhesion, and in 6 of 11 where it raises one (3 of 11 before we found values on oxides' faces unsound, and stopped counting them). With the guest kept on the wire's face those were 9 of 13 and 9 of 11. Most of the measurements are loose, and a bare face can be far more reactive than a real one.", "with_the_guest_on_the_face_of_the_wire": {"form": "in place of Mo, 1.0 Å beyond the outermost plane of the face of Mo", "r²SCAN": {"site_without_the_guest": {"neighbours": "5 Mo at a mean 2.62 Å"}, "guest_off_that_site_A": 0.98, "guest_to_neighbours_A": {"Mo": [3.28, 3.29, 3.3, 3.3, 3.4, 3.79]}, "largest_move_of_the_host_A": 0.17, "guest_Bader_charge_e": 0.73, "guest_Hirshfeld_moment_muB": 0.0, "change_in_work_function_eV": -0.55, "segregation_energy_eV": -4.15}, "PBEsol": {"guest_Hirshfeld_moment_muB": 0.0}, "RPBE": {"guest_Hirshfeld_moment_muB": 0.0}, "change_in_work_of_separation_eV_per_guest": {"r²SCAN": -2.33, "PBEsol": -2.58, "RPBE": -2.26}, "at_this_coverage": {"r²SCAN": {"J_m2": -0.47, "percent_of_the_clean_work": -19.8}}, "agreement": "The methods agree on the sign. In r²SCAN, PBEsol and RPBE it lowers the work of separation of the interface. They span 0.32 eV, or 12% of the largest."}, "with_the_guest_on_the_face_of_the_other_material": {"form": "added, 2.5 Å beyond the outermost plane of the face of TiN", "r²SCAN": {"guest_to_neighbours_A": {"N": [2.45]}, "largest_move_of_the_host_A": 0.05, "guest_Bader_charge_e": 0.46, "guest_Hirshfeld_moment_muB": 0.39, "change_in_work_function_eV": -0.12, "segregation_energy_eV": -2.73}, "PBEsol": {"guest_Hirshfeld_moment_muB": 0.16}, "RPBE": {"guest_Hirshfeld_moment_muB": 0.18}, "change_in_work_of_separation_eV_per_guest": {"r²SCAN": -0.91, "PBEsol": -1.06, "RPBE": -0.86}, "at_this_coverage": {"r²SCAN": {"J_m2": -0.18, "percent_of_the_clean_work": -7.7}}, "agreement": "The methods agree on the sign. In r²SCAN, PBEsol and RPBE it lowers the work of this parting, which isn't the easiest. They span 0.20 eV, or 19% of the largest."}}, "structure": {"about": "The lowest form at the interface, relaxed in r²SCAN, in Å, from the guest outwards. The interface is normal to z.", "cell": [[6.301, 6.301, 0.0], [-6.301, 6.301, 0.0], [-0.391, -0.391, 23.641]], "atoms": "Na 0.00 0.00 0.00; Ti -0.01 -0.01 2.53; Mo 1.62 1.62 -1.75; Mo -1.63 1.62 -1.74; Mo 1.62 -1.63 -1.75; Mo -1.63 -1.63 -1.74; Mo -0.01 2.96 -0.15; Mo 0.00 -2.97 -0.14; Mo -2.97 -0.01 -0.14; Mo 2.97 -0.01 -0.15; N -2.09 -0.01 2.16; N -0.01 -2.10 2.16; N -0.01 2.08 2.19; N 2.08 -0.01 2.19; Mo 0.00 0.00 -3.27; Ti 2.02 2.02 2.36; Ti -2.03 2.02 2.36; Ti -2.03 -2.04 2.35; Ti 2.02 -2.04 2.36; N -0.01 -0.01 4.48; Mo 3.11 0.00 -3.34; Mo 0.00 3.11 -3.34; Mo 0.00 -3.12 -3.34; Mo -3.12 0.00 -3.34; Mo 4.05 2.23 0.40; Mo 2.23 4.05 0.40; Mo -2.25 4.05 0.41; Mo -4.07 2.23 0.40; Ti -0.01 4.23 2.35; Ti 4.24 -0.01 2.35; Ti -4.25 -0.01 2.36; Ti -0.01 -4.26 2.35; Ti -2.13 -0.01 4.45; Ti 0.00 -2.13 4.45; Ti 2.11 -0.01 4.48; Ti -0.01 2.11 4.48; N -2.11 4.19 2.42; N -4.21 2.09 2.42; N -2.11 -4.21 2.41; N -4.21 -2.11 2.41; N -2.11 -2.11 4.43; N 2.09 2.09 4.46; N -2.11 2.09 4.46; N 2.10 -2.11 4.46; Mo 4.82 -1.49 -1.89; Mo 1.48 4.82 -1.90; Mo 4.82 1.48 -1.89; Mo 1.57 1.56 -4.91; Mo -4.82 1.48 -1.89; Mo -1.58 1.57 -4.91; Mo 1.57 -1.58 -4.91; Mo -1.58 -1.57 -4.92; Mo 3.15 3.15 -3.30; Mo -3.15 3.15 -3.30; N -0.01 4.19 4.47; N 4.19 -0.01 4.47; N -4.21 -0.01 4.46; N -0.01 -4.21 4.46; Mo 0.00 6.29 -0.04; Mo -0.01 -0.01 -6.45; Ti -2.11 4.19 4.44; Ti -4.21 -2.12 4.42; Ti -2.11 -4.21 4.42; Ti -4.20 2.09 4.44; Ti -0.02 -0.02 6.53; N -6.31 -0.01 2.28; N -0.01 2.10 6.58; N -2.11 0.00 6.58; N 2.10 -0.01 6.58; N 0.00 -2.11 6.58; Mo -1.59 4.71 -4.93; Mo 1.58 4.71 -4.94; Mo 4.71 1.58 -4.94; Mo 1.58 -4.72 -4.95; Mo 6.30 0.00 -3.42; Mo 3.14 0.00 -6.48; Mo 0.00 3.14 -6.48; Mo -3.15 -0.01 -6.49; Mo -0.01 -3.15 -6.49; Ti 2.12 2.11 6.59; Ti -2.12 -2.12 6.58; Ti -2.11 2.12 6.61; Ti 2.13 -2.11 6.61; Ti -6.31 -0.01 4.51; Ti -4.19 -0.03 6.59; Ti -0.03 -4.19 6.59; Mo 3.15 3.15 -6.46; Mo -3.16 3.14 -6.46; Ti -0.02 4.19 6.64; Ti 4.20 -0.03 6.64; N -4.21 2.09 6.57; N -2.11 -4.22 6.60; N -4.22 -2.11 6.60; N -2.10 4.20 6.62; Mo 1.57 1.57 -8.08; Mo -1.58 1.56 -8.09; Mo 1.56 -1.59 -8.09; Mo -1.58 -1.58 -8.11; N -0.02 -0.02 8.75; Ti 0.04 2.03 8.64; Ti 2.04 0.04 8.64; Ti -2.09 0.01 8.66; Ti 0.01 -2.10 8.66; Mo 6.30 0.00 -6.49; N -2.10 -2.10 8.54; N -6.31 -0.01 6.58; N 2.12 2.12 8.73; N -2.13 2.11 8.75; N 2.11 -2.13 8.75; Mo -1.58 4.72 -8.04; Mo 1.58 4.72 -8.08; Mo 4.72 1.58 -8.08; Mo -4.73 1.57 -8.09; Mo -0.01 -0.02 -9.63; N -4.17 -0.02 8.74; N -0.02 -4.17 8.74; N -0.04 4.18 8.86; N 4.18 -0.04 8.86; Ti -4.25 2.05 8.65; Ti -2.10 4.20 8.75; Ti -4.26 -2.10 8.74; Ti -2.10 -4.26 8.74; Mo 3.13 0.00 -9.62; Mo 0.00 3.13 -9.62; Mo -3.14 -0.01 -9.64; Mo -0.01 -3.15 -9.64; Mo -3.17 3.13 -9.62; Mo 3.15 3.15 -9.63; Ti -6.24 0.06 8.62; Mo -0.34 -0.34 10.90; Mo -0.50 2.98 10.95; Mo 2.98 -0.51 10.95; Mo 1.56 1.55 -11.25; Mo -1.58 1.55 -11.26; Mo 1.55 -1.58 -11.26; Mo -3.66 -0.36 10.89; Mo -0.35 -3.66 10.89; Mo 0.01 6.30 -9.62; Mo 2.65 2.64 10.89; Mo -1.58 -1.59 -11.31; Mo -3.39 2.91 10.90; Mo -1.59 4.71 -11.07; Mo 1.59 4.72 -11.22; Mo 4.72 1.59 -11.22; Mo -4.73 1.57 -11.26; Mo -0.58 5.71 10.98"}, "run_times": ["relaxations with the learned potential PET-MAD, which propose the guest's sites, 3 runs (128 to 146 atoms): 107 to 208 s each on 16 vCPUs (AMD EPYC, Intel Xeon).", "r²SCAN relaxation, 12 runs (128 to 146 atoms): 151 to 952 s each on 8 vCPUs (AMD EPYC, Intel Xeon, Intel Xeon 6975P-C).", "r²SCAN single point, with a search for lower electronic states, in the DFT code, 3 runs (128 to 146 atoms): 35 to 78 s each on one H200.", "r²SCAN single point, with a search for lower electronic states, in the DFT code, 9 runs (128 to 147 atoms): 46 to 214 s each on one H100.", "PBEsol stresses of the perfect crystal, for its lattice, in the DFT code (1 atoms): 5 s on 16 vCPUs (AMD EPYC).", "PBEsol single point, with a search for lower electronic states, in the DFT code, 7 runs (128 to 147 atoms): 28 to 82 s each on one H100.", "PBEsol single point, with a search for lower electronic states, in the DFT code (128 atoms): 269 s on 16 vCPUs (AMD EPYC).", "RPBE stresses of the perfect crystal, for its lattice, in the DFT code (1 atoms): 4 s on 16 vCPUs (AMD EPYC).", "RPBE single point, with a search for lower electronic states, in the DFT code, 5 runs (128 to 147 atoms): 29 to 85 s each on one H100.", "RPBE single point, with a search for lower electronic states, in the DFT code (128 atoms): 164 s on 16 vCPUs (AMD EPYC).", "RPBE single point, with a search for lower electronic states, in the DFT code, 2 runs (146 atoms): 24 to 34 s each on one H200.", "r²SCAN relaxation (146 atoms): 21 s on one H200.", "r²SCAN relaxation, 5 runs (146 to 147 atoms): 401 to 816 s each on 16 vCPUs (AMD EPYC, Intel Xeon, Intel Xeon 6975P-C)."]}